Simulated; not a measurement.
{"formula": "La2MgMoO6", "space_group": "P-1", "property": "orbital make-up of the electronic states", "method": {"name": "r²SCAN+U (U = 2.7 eV on Mo), with Löwdin's projections of the states", "program": "our DFT code", "known_error": "In our tests on eleven compounds of Cr to Ni, VASP's U, which acts on other orbitals than our DFT code's, gave the d states 1 to 9 points more of the valence edge, in one made the lowest empty state another band's, and moved the d states' centre up by up to 0.4 eV and the anion's p down by up to 0.6 in the five where those were compared, while another choice of orbitals often changes a share by 10 to 60% of itself."}, "notes": ["Our DFT code projects the states on free atoms' orbitals, made orthogonal by Löwdin's method, and our own script averages over energy, so counts and shares are approximate.", "A shell's centre is the mean energy of the middle 80% of its filled states, over all its element's atoms, and its marks are the means around their 10% and 90% points. Its count includes its share of the bonds, so a formally empty shell has one too.", "What a shell has below the lowest energy that is counted, as in the 2s bands of N, O and F, is left out, so its count can be short.", "Energies are from the valence-band top, and states are counted down to −12 eV. A shell may have gaps between its marks, so its centre is a mean and needn't be a level. Weight in a distant band can pull a mark far out, and the centre too.", "The U lowers the filled states of the shell that it acts on and raises the empty ones, so these figures depend on its size.", "The shares of the highest filled and the lowest empty state are means over any states that are degenerate with them. Those within 0.3 eV can differ, since a flatter band nearby can outweigh that state.", "The rest of the states lies in shells that aren't named, such as most elements' outer s, or in no orbital, as between the atoms. Most metals' empty p shells aren't projected on, so their neighbours' counts and shares take in part of that weight.", "The d shell of La is wide enough to take in part of the neighbours' states, so its weight in the filled states can be too high.", "The f shell of La is empty in the free atom, so its count is mixed in from other states, and its weight in the filled states depends much on the projection.", "r²SCAN puts the empty f levels of La too low, so their share of the lowest empty states can be too high.", "The remaining notes are on the crystal's structure and ground state.", "The gap in r²SCAN+U may be too narrow, but a U on Mo or W can also open a gap in a crystal that is really a metal.", "r²SCAN+U can choose the wrong magnetic order, or give one to a crystal that really has none."], "caution": "The crystal's structure or ground state is in some doubt; see the notes after the results.", "structure": {"cell": {"a": 5.607, "b": 5.604, "c": 5.598, "alpha": 90.17, "beta": 118.8, "gamma": 119.79}, "sites": [["La", "2i", 0.4898, 0.7377, 0.2357], ["Mg", "1a", 0, 0, 0], ["Mo", "1g", 0, 0.5, 0.5], ["O", "2i", 0.0138, 0.6993, 0.8088], ["O", "2i", 0.0888, 0.8392, 0.3488], ["O", "2i", 0.4966, 0.3063, 0.1987]], "relaxed_in": "r²SCAN+U (U = 2.7 eV on Mo)", "starting_structure": "a calculated one from the Alexandria database"}, "values": {"filled_shells": {"La 5d": {"electrons_per_atom": 1.2, "centre_eV": -3.94, "lower_mark_eV": -5.5, "upper_mark_eV": -2.1}, "La 4f": {"electrons_per_atom": 0.2, "centre_eV": -3.03, "lower_mark_eV": -4.8, "upper_mark_eV": -1.5}, "Mo 4d": {"electrons_per_atom": 3.7, "centre_eV": -3.75, "lower_mark_eV": -5.8, "upper_mark_eV": -0.1}, "O 2p": {"electrons_per_atom": 4.9, "centre_eV": -3.45, "lower_mark_eV": -5.4, "upper_mark_eV": -2.0}}, "shares_within_0.3_eV_of_the_valence_band_top_percent": {"Mo 4d": 50, "O 2p": 40, "La 5d": 5, "La 4f": 2, "the rest": 3}, "shares_within_0.3_eV_of_the_conduction_band_bottom_percent": {"Mo 4d": 67, "O 2p": 21, "La 5d": 5, "La 4f": 3, "the rest": 3}, "shares_of_the_highest_filled_state_percent": {"Mo 4d": 48, "O 2p": 44, "La 5d": 3, "La 4f": 2, "the rest": 3}, "shares_of_the_lowest_empty_state_percent": {"Mo 4d": 70, "O 2p": 17, "La 5d": 7, "La 4f": 3, "the rest": 3}}, "ground_state": {"method": "r²SCAN+U", "program": "our DFT code", "energy_above_hull_meV_per_atom": 0, "magnetic_order": "antiferromagnetic"}, "notes_on_the_results": {"notes": ["The remaining notes are on the crystal's structure and ground state.", "Learned potentials relaxed some other structures of this formula and put them higher, and DFT didn't calculate them, so one may still be lower.", "The electrons with a U may settle in several states, and this is the lowest that a search found in this cell."]}, "run_times": {"this_property": ["Our DFT code, r²SCAN+U single point with density of states (20 atoms, 75 k-points, 700-point k-mesh for the density of states, spin-polarised): 2.2 min on 16 vCPUs (AMD EPYC)."]}}